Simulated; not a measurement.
{"formula": "Ni2Cu3", "space_group": "R-3m", "property": "magnetic ground state among collinear orders", "method": {"name": "r²SCAN", "program": "dft", "known_error": "On metals of V to Ni other than oxides and halides in our tests, it told rightly whether a magnet has a net moment or is an antiferromagnet in 82 of 96, made strong magnets' net moments 14% too large on average, and gave moments to 13 of 22 that have no magnetic order. Its competing phases and elements may have used any of our builds. Put on one zero, their energies agreed within 0.13 meV per atom in nine of ten, but about one magnetic run in fifty ended in another state."}, "notes": ["The moments are spins alone, and a site's is that within a sphere whose radius is about 0.4 of its atom's shortest bond.", "Moments that are too large can reverse the polarisation's sign, as they do in iron.", "In our tests r²SCAN made most magnetic metals' net moments too large, a few by over half. A weak moment can be several times too large, and even a large one may not be real."], "caution": "Some of these results are doubtful; see the notes after them.", "values": {"magnetic_order": "ferromagnetic", "kind_of_order_is_decided_in_this_method": false, "net_moment_μB_per_formula_unit": 0.69, "magnetisation_T": 0.15, "site_moments_μB": {"Ni": 0.4}, "spin_polarisation_at_fermi_level_percent": -30, "list_of_orders": [{"order": "spins opposed in 1/3 of the Ni–Ni pairs at 4.31 Å and all at 6.14 Å", "energy_meV_per_magnetic_atom": -2.1}, {"order": "spins opposed in 1/3 of the Ni–Ni pairs at 4.31 Å and none at 6.14 Å", "energy_meV_per_magnetic_atom": -1.5}, {"order": "spins opposed in none of the Ni–Ni pairs at 4.31 Å and all at 6.14 Å", "energy_meV_per_magnetic_atom": -0.5}, {"order": "parallel spins", "energy_meV_per_magnetic_atom": 0}]}, "structure": {"cell": {"a": 2.489, "c": 30.677}, "sites": [["Ni", "6c", 0, 0, 0.3998], ["Cu", "3a", 0, 0, 0], ["Cu", "6c", 0, 0, 0.2006]], "relaxed_in": "r²SCAN", "starting_structure": "a calculated one from the Alexandria database"}, "ground_state": {"method": "r²SCAN", "program": "dft", "energy_above_hull_meV_per_atom": 29}, "notes_on_the_results": {"notes": ["By their coarse meshes of k-points, the list's energies can be several meV off.", "The polarisation is averaged over about 0.1 eV, and is negative since it favours the minority spin.", "The magnetic order is undecided, since the lowest states are too close to rank with confidence. One of them has opposed spins and no net moment, and the values are for another. DFT often gives a metal weak moments that the real one lacks, so this one's may not be real.", "This is the lowest state found from nine collinear starts. The list's distances and energies, per Ni, are from rougher runs with fewer k-points, on the structure relaxed from parallel spins. With the two compared states relaxed and with the full k-points, the best other state lies 0.1 meV per Ni higher. The list leaves out the state without moments, which lies at +10.9."]}}